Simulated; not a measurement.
{"formula": "Cu2O", "space_group": "Imma", "property": "point defect", "of": {"defect": "O vacancy"}, "method": {"name": "r²SCAN supercell at one k-point, searched from several starting structures in PBEsol, corrected for its size, and set against HSE06's band edges", "program": "VASP 6.6.1, with our DFT code for the band edges and the permittivity, and pydefect 0.10.1 for the correction", "known_error": "Seven anion vacancies' levels were 0.6 eV from measured ones on average; formation energies were 0.5 eV off for Schottky and Frenkel pairs, nearly all in halides, and a like calculation of neutral oxygen vacancies was 0.8 eV off; those tests had no host whose gap r²SCAN closes."}, "notes": ["The remaining notes are on the crystal's structure and ground state.", "r²SCAN binds monovalent Cu in oxides too weakly against divalent Cu and the metal, by about 0.1 eV for each Cu atom in our test against measurement. So it makes Cu₂O unstable against CuO and Cu, though the real one is stable.", "r²SCAN puts Cu's and Ag's filled d levels too high, so such a compound's gap is typically 0.8 to 1.5 eV too narrow, and can close."], "caution": "Some of these results are doubtful; see the notes after them.", "values": {"stable_charges": null, "transition_levels": null, "formation_energy_with_fermi_level_at_valence_band_top_eV": null, "formation_energy_with_fermi_level_in_mid_gap_eV": null}, "structure": {"cell": {"a": 6.645, "b": 7.445, "c": 3.163}, "sites": [["Cu", "4a", 0, 0, 0], ["Cu", "4c", 0.25, 0.25, 0.25], ["O", "4e", 0, 0.25, 0.993]], "relaxed_in": "r²SCAN", "starting_structure": "a calculated one from the Open Quantum Materials Database"}, "ground_state": {"method": "r²SCAN", "program": "our DFT code", "energy_above_hull_meV_per_atom": 148, "magnetic_order": "none"}, "notes_on_the_results": {"notes": ["Charges from +2 to 0 were calculated, in a supercell of 72 atoms whose images lie 10.0 Å apart. There, at one mean-value k-point, away from Γ, VASP relaxed three defect structures with PBEsol, and then, with r²SCAN, the best at each charge that the defect held. A relaxation stops, often at its first step in the second functional, once it is predicted to gain under 4 meV more in the first or 8 meV in the second, and that gain is counted. One that runs out of steps may have up to 50 meV left. The size correction (after Kumagai and Oba) uses a static permittivity of 8.5 to 14.2 by axis, from our DFT code's perturbation theory with r²SCAN. That functional gives this crystal next to no gap, so the permittivity is a rough one, from a coarse k-mesh that avoids the points of high symmetry.", "The band edges are HSE06's, by our DFT code, 0.8 eV apart. Aligned by the mean electrostatic potential, HSE06's valence-band top lies 0.82 eV below r²SCAN's, and its conduction-band bottom 0.01 eV below r²SCAN's, whose gap is 0.02 eV with the supercell's settings. Since its bands meet or nearly do, r²SCAN's edges needn't be the same states as HSE06's, so whatever rests on them is rough. Unless it is said below, a deep level stays put while those edges move, so its depth changes by that edge's shift.", "The defect's levels aren't settled, since at a charge of +2 and 0 the whole cell rearranged. Started from the same rearrangement, the perfect supercell falls by 0.13 eV in PBEsol, so at the search's rough settings the crystal itself isn't stable.", "These further numbers aren't settled. A state at a charge of 0 isn't counted, since the whole cell rearranged. r²SCAN has only that state, and so no level. The formation energy in mid-gap is then 0.63 eV, under the conditions of growth that favour the defect most.", "The remaining notes are on the crystal's structure and ground state.", "The crystal's relaxation began in space group Pnma with 12 atoms in the primitive cell, and ended within 0.03 Å of the higher symmetry of space group Imma.", "Another structure of this formula, a measured one (COD 9007497) in space group Pn-3m, lies 122 meV per atom below the crystal."]}, "run_times": {"this_property": ["Our DFT code, r²SCAN single point (6 atoms, 135 k-points): 5 s on 4 vCPUs (AMD EPYC).", "Our DFT code, HSE06 single point with band energies (6 atoms, 192 k-points, bands at 1 k-point): 29 s on 16 vCPUs (AMD EPYC).", "Our DFT code, HSE06 single point (6 atoms, 192 k-points): 22 s on 16 vCPUs (AMD EPYC).", "Our DFT code, r²SCAN single point with band energies (6 atoms, 324 k-points, bands at 4 k-points): 7 s on 4 vCPUs (AMD EPYC).", "Our DFT code, r²SCAN DFPT permittivity and Born charges with their ground state (6 atoms, 135 k-points): 4.0 min on 4 vCPUs (AMD EPYC).", "Our DFT code, r²SCAN DFPT Γ-point phonons with their ground state (6 atoms, 135 k-points): 9.5 min on 4 vCPUs (AMD EPYC).", "pydefect, finite-size charge corrections: 2 s on 4 vCPUs (AMD EPYC).", "Its runs, timed or not, include those on the perfect crystal, and any on an element, but not those behind its hull of competing phases."]}}